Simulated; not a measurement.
{"formula": "LaYInSn", "space_group": "Amm2", "property": "plasma frequency and Fermi velocity", "method": {"name": "r²SCAN", "program": "The DFT code and BoltzTraP2 26.3.1", "known_error": "In our tests on 28 metals, its plasma frequencies missed the measured ones by 13% in the median and were mostly too high, most of all in the magnets Fe and FeSn, at 1.7 and 2.6 times the measured."}, "notes": ["BoltzTraP2 interpolated the bands from 268 irreducible k-points. The sums over the Fermi surface are at 300 K, without spin–orbit coupling. The plasma frequency is Drude's, unscreened. All electrons are taken to have one mean free path λ, which isn't calculated. Correlations that make electrons heavier are left out.", "These are the figures of the magnetic order that is given, and can change much with that order."], "caution": "The crystal's structure or ground state is in some doubt; see the notes after the results.", "structure": {"cell": {"a": 4.411, "b": 4.682, "c": 11.765}, "sites": [["La", "2a", 0, 0, 0], ["Y", "2b", 0.5, 0, 0.275], ["In", "2b", 0.5, 0, 0.5576], ["Sn", "2a", 0, 0, 0.7234]], "relaxed_in": "r²SCAN", "starting_structure": "a calculated one from the Alexandria database"}, "values": {"plasma_frequency_eV": 2.75, "rms_fermi_velocity_1e5_m_per_s": 3.81, "resistivity_times_mean_free_path_1e-16_ohm_m2": 26.8, "lowest_plasma_frequency_eV": 1.85, "highest_plasma_frequency_eV": 3.78, "resistivity_times_mean_free_path_along_best_axis_1e-16_ohm_m2": 14.8, "resistivity_times_mean_free_path_along_worst_axis_1e-16_ohm_m2": 52.6, "spin_polarisation_of_current_percent": 35}, "ground_state": {"method": "r²SCAN", "program": "dft", "energy_above_hull_meV_per_atom": 64, "magnetic_order": "ferromagnetic", "kind_of_order_is_decided_in_this_method": false}, "notes_on_the_results": {"notes": ["The plasma frequency is 3.78 eV along a, 2.22 along c and 1.85 along b, with a root mean square of 2.75.", "The resistivity times λ is 14.8 × 10⁻¹⁶ Ω m² along a, 39.1 along c and 52.6 along b, with a harmonic mean of 26.8.", "The mean plasma frequency is 2.25 eV for the majority spin and 1.57 eV for the minority spin, which add in squares. In these sums the two spins have 0.30 and 0.30 states per eV and atom, with root-mean-square velocities of 4.41 and 3.08 × 10⁵ m/s. With one relaxation time, the current's spin polarisation is 35%, in favour of the majority spin.", "The remaining notes are on the crystal's structure and ground state.", "The magnetic order is undecided, since a rougher run with opposed spins, which are slight within the atomic spheres, ended near or below parallel spins and wasn't followed up. DFT often gives a metal weak moments that the real one lacks, so this one's may not be real."]}, "run_times": {"this_property": ["r²SCAN single point with band energies, 3 runs (4 atoms, 1,760 k-points, spin-polarised): from 34 s (bands at 106 k-points) to 45 s (bands at 320 k-points) on 16 vCPUs (AMD EPYC), summing to 2.0 min.", "BoltzTraP2, band interpolation and Boltzmann transport, 2 runs (4 atoms, 7 bands): 4 s (106 irreducible k-points) and 4 s (268 irreducible k-points) on 4 vCPUs (Intel Xeon).", "Together these used 33 vCPU-minutes."]}}